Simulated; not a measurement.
{"formula": "RbMoCl6", "space_group": "C2/c", "property": "effective masses", "method": {"name": "r²SCAN+U+rVV10 without spin–orbit coupling or phonons, as the bare bands' conductivity masses, averaged over each edge's carriers at 300 K", "program": "The DFT code and BoltzTraP2 26.3.1"}, "notes": ["A carrier's mass is the harmonic mean over directions.", "The distance to the next band is the least at one k-point, among the states within 0.1 eV of the edge.", "A density-of-states mass is that of one band with both spins which would hold as many carriers.", "The moments are held in their order, which a real crystal may have lost at 300 K. Another order, even of nearly the same energy, can halve or double a heavy mass.", "These masses can depend strongly on the U, and with the same U two codes differed by a quarter in one of our tests. Real carriers in such a crystal may hop as small polarons, which are left out.", "Coordinates of k are in the reciprocal axes of the conventional cell.", "The remaining notes are on the crystal's structure and ground state.", "r²SCAN+U+rVV10 can choose the wrong magnetic order, or give one to a crystal that really has none."], "caution": "Some of these results are doubtful; see the notes after them.", "values": {"electron_mass_mₑ": 3.9, "electron_masses_by_direction_mₑ": {"at 7° from a": 2.5, "along b": 3.9, "at 7° from the normal to the ab plane": 8.1}, "electron_density_of_states_mass_mₑ": 4.1, "effective_density_of_conduction_states_at_300_K_per_cm3": 2.1e+20, "conduction_bottom_at": "Γ", "distance_to_the_next_conduction_band_of_its_spin_eV": 0.0, "distance_to_the_conduction_bottom_of_the_other_spin_eV": 0.78, "hole_mass_mₑ": 3.0, "hole_masses_by_direction_mₑ": {"along c": 1.8, "along b": 3.2, "normal to the bc plane": 7.6}, "hole_density_of_states_mass_mₑ": 2.0, "effective_density_of_valence_states_at_300_K_per_cm3": 7e+19, "valence_top_at": "zone-boundary point k = (1, 0, 0)", "distance_to_the_next_valence_band_of_its_spin_eV": 0.17, "distance_to_the_valence_top_of_the_other_spin_eV": 0.64}, "structure": {"cell": {"a": 11.625, "b": 6.134, "c": 11.91, "beta": 101.48}, "sites": [["Rb", "4e", 0, 0.095, 0.25], ["Mo", "4c", 0.25, 0.25, 0], ["Cl", "8f", 0.0776, 0.4015, 0.8965], ["Cl", "8f", 0.1467, 0.0631, 0.5347], ["Cl", "8f", 0.213, 0.4109, 0.1686]], "relaxed_in": "r²SCAN+U+rVV10 (U = 2.7 eV on Mo)", "starting_structure": "a guess, made by putting other elements into another crystal's structure, and relaxing or resizing it with learned potentials"}, "ground_state": {"method": "r²SCAN+U+rVV10", "program": "dft", "energy_above_hull_meV_per_atom": 2, "magnetic_order": "ferromagnetic", "kind_of_order_is_decided_in_this_method": false}, "notes_on_the_results": {"notes": ["Two bands of one spin meet at the conduction bottom, to within 5 meV.", "The remaining notes are on the crystal's structure and ground state.", "The magnetic order is undecided, since the lowest states are too close to rank with confidence.", "The gap depends on the order: in r²SCAN+U+rVV10 and on the same k-points, another state, with opposed spins and no net moment, has a gap that is 0.12 eV wider.", "The gap in r²SCAN+U+rVV10 may be too narrow, but a U on Mo or W can also open a gap in a crystal that is really a metal."], "on_the_method": {"known_error": "We have no test on magnets or on bands as narrow as its electrons', whose masses depend strongly on the functional and the U, and whose real carriers often hop as small polarons."}}, "run_times": {"this_property": ["r²SCAN+U+rVV10 single point with band energies, 6 runs (16 atoms, 120 k-points, spin-polarised): from 29 s (bands at 44 k-points) to 2.6 min (bands at 320 k-points) on 16 vCPUs (Intel Xeon), summing to 7.7 min.", "BoltzTraP2, band interpolation and Boltzmann transport (16 atoms, 6 bands, 616 irreducible k-points): 24 s on 4 vCPUs (AMD EPYC).", "Together these used 2.1 vCPU-hours."]}}